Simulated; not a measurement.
{"formula": "AgZn2AlTe4", "space_group": "I-42m", "property": "band gap under pressure", "method": {"name": "r²SCAN+rVV10, from cells of slightly less and more volume with the shape and atoms relaxed, at 0 K", "program": "dft", "known_error": "In our tests of r²SCAN on nine mostly stiff crystals without moments, the gap's dE/d ln V was on average 1.0 eV from the measured one and its dE/dP 7 meV per GPa, though a soft crystal's error per GPa can be many times that."}, "notes": ["The slopes leave out spin–orbit coupling, which can change them.", "The remaining notes are on the crystal's structure and ground state.", "r²SCAN+rVV10 puts Cu's and Ag's filled d levels too high, so such a compound's gap is typically 0.6 to 1.1 eV too narrow, and can close.", "With spin–orbit coupling a gap in r²SCAN+rVV10 is usually too narrow, so it needn't be nearer the real one than the gap without."], "values": {"gap_slope_with_pressure_meV_per_GPa": 81.1, "gap_slope_with_log_volume_eV": -4.17, "least_direct_gap_slope_with_log_volume_eV": -4.17, "hydrostatic_bulk_modulus_GPa": 51.4}, "structure": {"cell": {"a": 6.202, "c": 12.132}, "sites": [["Ag", "2a", 0, 0, 0], ["Zn", "4d", 0, 0.5, 0.25], ["Al", "2b", 0, 0, 0.5], ["Te", "8i", 0.2405, 0.2405, 0.3718]], "relaxed_in": "r²SCAN+rVV10", "starting_structure": "a calculated one, made by putting other elements into a structure from the Materials Project or the Crystallography Open Database and relaxing it with the learned potential PET-OMat"}, "ground_state": {"method": "r²SCAN+rVV10", "program": "dft", "energy_above_hull_meV_per_atom": 5, "band_gap_eV": 1.62, "band_gap_with_spin_orbit_eV": 1.4, "magnetic_order": "none"}, "notes_on_the_results": {"notes": ["With 2% less and more volume (steps of 0.02 in ln V), and the shape and atoms relaxed, the pressure changes by +1.08 and −0.98 GPa, which is a bulk modulus of 51.4 GPa. Each 1% of volume changes a by 0.34% and c by 0.32%.", "The r²SCAN+rVV10 gap changes by +83 meV when squeezed and by −84 meV when stretched, so dE/d ln V is −4.17 eV and dE/dP is 81.1 meV per GPa.", "The gap stays direct, so the least direct gap has nearly the same slope."]}, "run_times": {"this_property": ["r²SCAN+rVV10 relaxation in a fixed cell, 5 runs (8 atoms, 200 k-points): from 9 s to 30 s (both of those: 1 step) on 16 vCPUs, summing to 1.7 min.", "r²SCAN+rVV10 single point with band energies, 3 runs (8 atoms, 36 k-points, bands at 31 k-points): 14 s each on 4 vCPUs (AMD EPYC), summing to 42 s.", "Together these used 30 vCPU-minutes."]}}